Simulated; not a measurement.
{"material": "amorphous In₅₁Zn₄₉ oxide", "family": "amorphous oxide semiconductors", "design": {"base": "Zn", "second": "In", "second_percent": 51, "third": null, "third_percent": 0, "fourth": null, "fourth_percent": 0}, "nominal_atomic_percent": {"In": 22.62, "O": 55.65, "Zn": 21.73}, "method": "One cell of this glass, which learned potentials quenched from the melt and DFT then relaxed. One cell's values scatter about the glass's. Springs kept the hot anions from pairing. So fast a quench leaves more disorder than a real glass has, and the composition may really crystallise or unmix. VASP then calculated the cells in r²SCAN+rVV10 at one k-point, without spin. A cell counts as relaxed if no force is over 0.15 eV/Å. A learned potential proposes how the ions follow a strain or a field, and directions in which it slides are pinned. That can leave one cell's modulus a fifth too high. The moduli are Voigt's averages, an upper bound. Neighbours are counted within 1.32 times the cation's usual distance to its three nearest anions, and their means are over the cations. The mean bond length averages each kind of bond's median. The formation energy is from the elements' crystals and molecules, whose runs had their own cutoff and k-meshes, with no correction. The electrons' responses are plain r²SCAN's. The spectrum is of independent electrons on a finer mesh, with the empty bands raised by HSE06's shift. Tauc's line is fitted where α is 30,000 to 200,000 per cm, and no gap is given where it ends well below the cells' lowest transitions. The index is at 633 nm, from ε∞ in a finite field, with that spectrum's dispersion.", "check_against_measurements": {"summary": "Against measurements on dense films and bulk glasses of oxides and oxynitrides, this method's mean error, and its root-mean-square error in a change, were: density 1% low and 5% (45 cases); Young's modulus 18% low and 21% (29 cases); index 1% high and 3% (34 cases); dielectric constant κ 3% low and 37% (76 cases); Tauc gap 13% low and 23% (31 cases, and 1 with no value). Over amorphous materials of all sorts, they were 1% high and 2% for 50 bond lengths, and 1% high and 13% for 53 coordination numbers. No formation energy or thermal conductivity was compared.", "properties": {"density": {"bar": "met", "least_change_taken_as_resolved": "12%"}, "Young's modulus": {"bar": "missed, with an error in a change of 21% (23% among films), against a bar of 11% and 64% for predicting no change", "least_change_taken_as_resolved": "26%"}, "refractive index": {"bar": "missed, with an error in a change of 4.1% among films, against a bar of 3.5% and 19% for predicting no change", "least_change_taken_as_resolved": "7%"}, "dielectric constant κ": {"bar": "missed, with an error in a change of 37% (45% among films), against a bar of 15% and 90% for predicting no change", "least_change_taken_as_resolved": "57%"}, "mean bond length": {"bar": "missed, with an error in a change of 2.7% among films, against a bar of 2% and 22% for predicting no change", "least_change_taken_as_resolved": "4%"}, "mean coordination number": {"bar": "missed, with an error in a change of 13% (15% among films), against a bar of 10% and 69% for predicting no change", "least_change_taken_as_resolved": "17%"}}}, "atoms_in_the_cell": {"In": 22, "O": 54, "Zn": 21}, "density_g_per_cm3": 6.094, "youngs_modulus_gpa": 94.621, "mean_coordination": 4.814, "mean_bond_length_angstrom": 2.093, "formation_energy_ev_per_atom": -1.643, "bulk_modulus_gpa": 94.913, "shear_modulus_gpa": 35.469, "failures": [], "structure_from_the_learned_potential": {"cubic_cell_side_angstrom": 10.938, "positions_angstrom": {"In": [[7.238, 4.73, 1.785], [10.047, 7.89, 10.522], [1.001, 10.095, 2.186], [5.704, 10.233, 6.132], [0.542, 8.756, 7.28], [2.912, 3.676, 6.402], [3.132, 7.857, 4.254], [9.505, 7.387, 2.748], [8.662, 3.103, 8.14], [2.283, 8.516, 10.005], [4.23, 5.648, 1.423], [9.456, 1.882, 2.547], [6.391, 7.742, 3.912], [6.086, 2.065, 2.931], [0.518, 1.77, 5.637], [10.81, 5.654, 8.171], [0.672, 5.969, 5.307], [3.344, 0.803, 3.851], [8.355, 4.911, 4.761], [10.475, 0.105, 10.44], [8.858, 0.151, 7.622], [1.572, 2.497, 1.093]], "O": [[9.316, 4.588, 6.737], [1.075, 3.718, 5.006], [3.674, 3.121, 4.401], [2.454, 4.369, 1.514], [4.663, 6.522, 3.356], [5.375, 4.025, 2.328], [7.657, 6.284, 3.012], [10.418, 4.003, 9.341], [1.942, 7.746, 5.961], [0.692, 9.273, 0.264], [10.013, 9.865, 6.269], [5.687, 1.749, 10.313], [1.14, 1.473, 10.321], [10.658, 3.264, 1.608], [6.455, 9.115, 9.972], [6.073, 6.111, 0.436], [2.931, 9.549, 3.005], [7.975, 3.282, 3.214], [7.439, 9.53, 7.049], [1.617, 1.135, 2.625], [1.94, 6.157, 3.582], [6.48, 4.128, 5.301], [7.062, 4.627, 8.275], [8.893, 1.381, 9.631], [10.207, 1.763, 7.36], [4.737, 2.951, 7.276], [3.755, 7.735, 8.738], [7.497, 6.824, 5.695], [1.659, 5.297, 7.189], [3.772, 9.894, 10.814], [4.934, 8.657, 5.124], [7.524, 0.994, 1.78], [10.234, 7.131, 6.686], [8.544, 6.814, 9.211], [9.582, 9.607, 9.123], [2.951, 7.257, 0.908], [8.058, 3.95, 0.072], [7.267, 1.607, 7.344], [10.032, 0.085, 1.562], [5.553, 0.889, 4.734], [5.988, 8.924, 2.122], [0.636, 7.34, 9.159], [10.524, 6.284, 0.973], [9.933, 1.086, 4.384], [4.595, 10.845, 7.787], [8.232, 9.035, 3.882], [1.656, 9.989, 8.453], [0.041, 8.746, 3.428], [4.432, 1.147, 2.116], [2.131, 0.357, 5.456], [10.057, 5.786, 3.989], [1.934, 2.159, 7.424], [8.601, 8.397, 1.049], [4.143, 5.502, 6.154]], "Zn": [[7.179, 5.461, 9.95], [6.679, 7.99, 0.545], [9.992, 4.451, 0.283], [7.803, 8.646, 8.801], [7.502, 1.818, 10.871], [4.809, 9.324, 9.09], [2.22, 4.1, 3.488], [2.663, 0.306, 7.386], [4.126, 8.975, 1.567], [7.842, 9.999, 2.061], [4.886, 4.773, 4.303], [5.617, 4.752, 7.083], [9.935, 10.126, 4.325], [5.452, 1.626, 8.469], [8.139, 6.121, 7.362], [3.123, 6.759, 7.269], [8.686, 8.368, 5.88], [6.087, 2.344, 5.923], [1.378, 6.253, 1.687], [0.613, 2.455, 8.749], [4.597, 0.585, 0.319]]}}, "structure_relaxed_by_dft": {"cubic_cell_side_angstrom": 10.908, "positions_angstrom": {"In": [[7.212, 4.72, 1.774], [10.023, 7.861, 10.492], [1.004, 10.056, 2.185], [5.692, 10.201, 6.11], [0.53, 8.737, 7.27], [2.901, 3.667, 6.383], [3.115, 7.827, 4.245], [9.476, 7.364, 2.736], [8.641, 3.096, 8.113], [2.283, 8.479, 9.99], [4.211, 5.628, 1.405], [9.426, 1.878, 2.543], [6.368, 7.728, 3.9], [6.058, 2.064, 2.92], [0.519, 1.752, 5.625], [10.779, 5.634, 8.156], [0.663, 5.947, 5.295], [3.336, 0.794, 3.847], [8.323, 4.893, 4.741], [10.447, 0.095, 10.411], [8.834, 0.15, 7.594], [1.587, 2.48, 1.1]], "O": [[9.3, 4.568, 6.708], [1.065, 3.701, 4.991], [3.667, 3.094, 4.386], [2.44, 4.361, 1.492], [4.649, 6.516, 3.327], [5.348, 4.012, 2.306], [7.63, 6.27, 2.998], [10.378, 3.982, 9.315], [1.92, 7.73, 5.949], [0.688, 9.241, 0.271], [10.0, 9.859, 6.247], [5.666, 1.778, 10.291], [1.138, 1.459, 10.306], [10.639, 3.242, 1.603], [6.451, 9.127, 9.957], [6.048, 6.095, 0.422], [2.927, 9.528, 3.005], [7.956, 3.282, 3.202], [7.421, 9.501, 7.031], [1.592, 1.13, 2.643], [1.938, 6.128, 3.577], [6.454, 4.117, 5.276], [7.048, 4.614, 8.245], [8.868, 1.355, 9.596], [10.18, 1.758, 7.339], [4.72, 2.955, 7.252], [3.766, 7.711, 8.72], [7.452, 6.799, 5.673], [1.656, 5.278, 7.175], [3.756, 9.862, 10.783], [4.906, 8.634, 5.111], [7.492, 1.002, 1.771], [10.181, 7.114, 6.679], [8.529, 6.787, 9.195], [9.575, 9.56, 9.082], [2.929, 7.237, 0.897], [8.036, 3.923, 0.067], [7.244, 1.605, 7.319], [9.989, 0.072, 1.568], [5.542, 0.879, 4.711], [5.982, 8.914, 2.12], [0.65, 7.306, 9.143], [10.48, 6.262, 0.976], [9.888, 1.096, 4.383], [4.592, 10.821, 7.765], [8.213, 9.005, 3.881], [1.648, 9.96, 8.453], [0.052, 8.703, 3.425], [4.4, 1.156, 2.102], [2.124, 0.338, 5.451], [10.023, 5.775, 3.982], [1.939, 2.15, 7.411], [8.578, 8.373, 1.039], [4.124, 5.5, 6.12]], "Zn": [[7.162, 5.447, 9.918], [6.656, 7.97, 0.542], [9.966, 4.429, 0.288], [7.786, 8.625, 8.779], [7.488, 1.83, 10.84], [4.807, 9.31, 9.06], [2.212, 4.082, 3.472], [2.661, 0.302, 7.386], [4.125, 8.958, 1.567], [7.843, 9.988, 2.033], [4.868, 4.769, 4.278], [5.607, 4.752, 7.049], [9.917, 10.103, 4.307], [5.437, 1.634, 8.446], [8.124, 6.115, 7.332], [3.116, 6.751, 7.25], [8.668, 8.346, 5.853], [6.064, 2.337, 5.904], [1.367, 6.222, 1.685], [0.621, 2.444, 8.733], [4.595, 0.577, 0.313]]}}, "run_times": ["melt and quench on the learned potential PET-MAD-S 1.6 (with VASP's single points, to correct its pressure), 3 runs (97 to 99 atoms): 1,828 to 3,782 s each on 16 vCPUs (AMD EPYC).", "r²SCAN+rVV10 relaxation in VASP, 6 runs (97 to 99 atoms): 679 to 2,582 s each on 16 vCPUs (AMD EPYC, Intel Xeon).", "r²SCAN response to a field in VASP, 4 runs (97 to 99 atoms): 2,212 to 4,604 s each on 16 vCPUs (AMD EPYC, Intel Xeon).", "r²SCAN+rVV10 force constants in VASP, 4 runs (97 to 99 atoms): 1,360 to 1,882 s each on 16 vCPUs (AMD EPYC, Intel Xeon).", "r²SCAN+rVV10 elastic constants in VASP, 6 runs (97 to 99 atoms): 2,463 to 4,669 s each on 16 vCPUs (AMD EPYC, Intel Xeon).", "HSE06 levels in VASP, 4 runs (97 to 99 atoms): 245 to 360 s each on 16 vCPUs (AMD EPYC, Intel Xeon).", "r²SCAN optical spectrum in VASP, 4 runs (97 to 99 atoms): 1,511 to 2,741 s each on 16 vCPUs (AMD EPYC, Intel Xeon).", "melt and quench on the learned potential PET-MAD-S 1.6, 3 runs (97 atoms): 8,099 to 8,819 s each on 4 vCPUs (AMD EPYC)."]}